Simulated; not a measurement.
{"formula": "ErOF", "space_group": "R-3m", "property": "orbital make-up of the electronic states", "method": {"name": "r²SCAN, with Löwdin's projections of the states", "program": "our DFT code", "known_error": "In our tests on 61 crystals, our DFT code and VASP agreed within 0.05 eV on a centre and 1 point on a share nine times in ten, but another choice of orbitals often changes a share by 10 to 60% of itself, and typically moves a centre by 0.1 eV, or by 0.3 for an early metal's d and 0.7 for a metal's p."}, "notes": ["Our DFT code projects the states on free atoms' orbitals, made orthogonal by Löwdin's method, and our own script averages over energy, so counts and shares are approximate.", "A shell's centre is the mean energy of the middle 80% of its filled states, over all its element's atoms, and its marks are the means around their 10% and 90% points. Its count includes its share of the bonds, so a formally empty shell has one too.", "What a shell has below the lowest energy that is counted, as in the 2s bands of N, O and F, is left out, so its count can be short.", "Energies are from the valence-band top, and states are counted down to −12 eV. A shell may have gaps between its marks, so its centre is a mean and needn't be a level. Weight in a distant band can pull a mark far out, and the centre too.", "The shares of the highest filled and the lowest empty state are means over any states that are degenerate with them. Those within 0.3 eV can differ, since a flatter band nearby can outweigh that state.", "The rest of the states lies in shells that aren't named, such as most elements' outer s, or in no orbital, as between the atoms. Most metals' empty p shells aren't projected on, so their neighbours' counts and shares take in part of that weight.", "The d shell of Er is wide enough to take in part of the neighbours' states, so its weight in the filled states can be too high.", "The remaining notes are on the crystal's structure and ground state.", "Er is calculated as trivalent, with its 4f electrons held in the core, so their moment and levels are left out. Its PAW file is pslibrary's, regenerated with an added f projector that was set by agreement with VASP.", "The gap in r²SCAN is usually too narrow, but the 4f levels that are left out, above all Pr's and Tb's, can really lie inside a wide gap, and make the real one narrower still."], "values": {"filled_shells": {"Er 5d": {"electrons_per_atom": 1.1, "centre_eV": -2.61, "lower_mark_eV": -4.8, "upper_mark_eV": -0.6}, "O 2p": {"electrons_per_atom": 4.9, "centre_eV": -1.19, "lower_mark_eV": -2.6, "upper_mark_eV": -0.3}, "F 2p": {"electrons_per_atom": 5.6, "centre_eV": -4.03, "lower_mark_eV": -4.9, "upper_mark_eV": -2.4}}, "shares_within_0.3_eV_of_the_valence_band_top_percent": {"O 2p": 90, "Er 5d": 4, "F 2p": 3, "the rest": 3}, "shares_within_0.3_eV_of_the_conduction_band_bottom_percent": {"Er 5d": 82, "O 2p": 13, "F 2p": 2, "the rest": 3}, "shares_of_the_highest_filled_state_percent": {"O 2p": 94, "Er 5d": 2, "F 2p": 1, "the rest": 3}, "shares_of_the_lowest_empty_state_percent": {"Er 5d": 83, "O 2p": 11, "F 2p": 2, "the rest": 3}}, "structure": {"cell": {"a": 3.745, "c": 18.623}, "sites": [["Er", "6c", 0, 0, 0.2416], ["O", "6c", 0, 0, 0.1212], ["F", "6c", 0, 0, 0.3695]], "relaxed_in": "r²SCAN", "starting_structure": "a calculated one from the Materials Project"}, "ground_state": {"method": "r²SCAN", "program": "our DFT code", "energy_above_hull_meV_per_atom": 0, "magnetic_order_without_4f_moments": "none"}, "run_times": {"this_property": ["Our DFT code, r²SCAN single point with density of states (6 atoms, 8×8×8 k-mesh, 17×17×17 k-mesh for the density of states): 8 s on 16 vCPUs (AMD EPYC)."]}}